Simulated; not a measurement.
{"material": "amorphous Si₉₁B₉ oxynitride with 36% N", "family": "silicate glasses and oxynitrides", "design": {"base": "Si", "second": "B", "second_percent": 9, "third": null, "third_percent": 0, "fourth": null, "fourth_percent": 0, "nitrogen": 36}, "nominal_atomic_percent": {"B": 3.39, "N": 22.45, "O": 39.91, "Si": 34.25}, "method": "One cell of this glass, which learned potentials quenched from the melt and DFT then relaxed. One cell's values scatter about the glass's. Springs kept the hot anions from pairing. So fast a quench leaves more disorder than a real glass has, and the composition may really crystallise or unmix. VASP then calculated the cells in r²SCAN+rVV10 at one k-point, without spin. A cell counts as relaxed if no force is over 0.15 eV/Å. A learned potential proposes how the ions follow a strain or a field, and directions in which it slides are pinned. That can leave one cell's modulus a fifth too high. The moduli are Voigt's averages, an upper bound. Neighbours are counted within 1.32 times the cation's usual distance to its three nearest anions, and their means are over the cations. The mean bond length averages each kind of bond's median. The formation energy is from the elements' crystals and molecules, whose runs had their own cutoff and k-meshes, with no correction. The electrons' responses are plain r²SCAN's. The spectrum is of independent electrons on a finer mesh, with the empty bands raised by HSE06's shift. Tauc's line is fitted where α is 30,000 to 200,000 per cm, and no gap is given where it ends well below the cells' lowest transitions. The index is at 633 nm, from ε∞ in a finite field, with that spectrum's dispersion.", "check_against_measurements": {"summary": "Against measurements on dense films and bulk glasses of oxides and oxynitrides, this method's mean error, and its root-mean-square error in a change, were: density 1% low and 5% (45 cases); Young's modulus 18% low and 21% (29 cases); index 1% high and 3% (34 cases); dielectric constant κ 3% low and 37% (76 cases); Tauc gap 13% low and 23% (31 cases, and 1 with no value). Over amorphous materials of all sorts, they were 1% high and 2% for 50 bond lengths, and 1% high and 13% for 53 coordination numbers. No formation energy or thermal conductivity was compared.", "properties": {"density": {"bar": "met", "least_change_taken_as_resolved": "12%"}, "Young's modulus": {"bar": "missed, with an error in a change of 21% (23% among films), against a bar of 11% and 64% for predicting no change", "least_change_taken_as_resolved": "26%"}, "refractive index": {"bar": "missed, with an error in a change of 4.1% among films, against a bar of 3.5% and 19% for predicting no change", "least_change_taken_as_resolved": "7%"}, "dielectric constant κ": {"bar": "missed, with an error in a change of 37% (45% among films), against a bar of 15% and 90% for predicting no change", "least_change_taken_as_resolved": "57%"}, "Tauc gap": {"bar": "missed, with an error in a change of 23%, against a bar of 9% and 39% for predicting no change", "least_change_taken_as_resolved": "26%"}, "mean bond length": {"bar": "missed, with an error in a change of 2.7% among films, against a bar of 2% and 22% for predicting no change", "least_change_taken_as_resolved": "4%"}, "mean coordination number": {"bar": "missed, with an error in a change of 13% (15% among films), against a bar of 10% and 69% for predicting no change", "least_change_taken_as_resolved": "17%"}}}, "caution": "Some of these results are doubtful; see the notes after them.", "atoms_in_the_cell": {"B": 4, "N": 22, "O": 39, "Si": 33}, "density_g_per_cm3": 2.518, "youngs_modulus_gpa": 118.12, "mean_coordination": 3.892, "mean_bond_length_angstrom": 1.653, "formation_energy_ev_per_atom": -2.139, "static_dielectric_constant": 5.089, "refractive_index": 1.664, "tauc_gap_ev": 5.324, "bulk_modulus_gpa": 82.497, "shear_modulus_gpa": 46.822, "electronic_dielectric_constant": 2.722, "hse06_gap_between_levels_at_gamma_ev": 4.769, "failures": [], "structure_from_the_learned_potential": {"cubic_cell_side_angstrom": 10.792, "positions_angstrom": {"B": [[8.184, 5.394, 6.573], [5.751, 0.163, 7.815], [3.113, 3.497, 3.095], [5.62, 6.65, 2.678]], "N": [[8.514, 2.458, 9.09], [6.709, 1.107, 0.233], [9.484, 6.609, 1.622], [0.443, 2.738, 4.897], [0.188, 9.179, 1.935], [7.18, 0.317, 7.704], [7.352, 6.633, 10.239], [7.717, 6.574, 5.82], [0.882, 0.978, 6.906], [7.65, 9.065, 5.791], [9.208, 4.489, 6.11], [7.871, 4.904, 7.961], [8.901, 2.806, 3.722], [4.914, 0.836, 2.416], [3.109, 2.275, 3.945], [2.487, 0.171, 2.169], [5.273, 10.491, 6.565], [4.727, 9.825, 0.437], [2.702, 4.551, 4.024], [2.845, 6.648, 8.388], [7.947, 0.796, 2.696], [2.412, 5.189, 10.311]], "O": [[5.253, 8.163, 5.369], [6.782, 6.111, 2.163], [3.25, 8.68, 6.794], [9.502, 0.462, 5.004], [6.99, 9.346, 9.894], [1.161, 6.727, 2.399], [1.32, 0.267, 9.566], [1.108, 7.562, 10.596], [10.132, 7.727, 6.268], [1.339, 2.617, 0.113], [8.05, 8.497, 1.486], [3.111, 3.659, 1.741], [0.618, 9.067, 8.02], [2.298, 3.487, 6.523], [10.603, 1.117, 2.108], [0.498, 4.47, 1.411], [3.541, 1.329, 10.723], [5.273, 7.884, 2.187], [3.665, 10.259, 4.543], [8.915, 2.097, 6.775], [4.802, 6.028, 3.576], [5.082, 0.252, 8.97], [0.175, 6.488, 8.498], [4.403, 7.1, 10.603], [2.433, 2.389, 8.615], [0.996, 0.075, 4.207], [8.775, 2.758, 0.944], [10.341, 5.114, 3.774], [10.785, 3.442, 8.019], [9.321, 8.194, 3.857], [4.28, 5.912, 6.202], [8.916, 8.148, 8.573], [6.926, 1.007, 5.079], [6.891, 3.956, 10.47], [9.697, 0.072, 8.48], [2.846, 8.397, 1.521], [2.388, 6.869, 5.257], [5.221, 5.218, 9.06], [6.354, 7.739, 7.907]], "Si": [[6.498, 0.89, 1.911], [8.57, 1.146, 8.072], [1.883, 4.033, 0.688], [10.719, 5.668, 2.318], [0.825, 10.698, 2.568], [2.15, 1.606, 9.966], [3.876, 5.927, 9.579], [1.495, 6.451, 9.448], [9.114, 3.553, 7.66], [7.422, 7.98, 9.149], [7.706, 2.554, 10.519], [5.942, 10.513, 10.237], [8.817, 7.884, 5.345], [3.808, 0.301, 1.123], [1.297, 2.632, 7.492], [4.332, 8.247, 0.935], [0.484, 10.668, 8.211], [4.262, 9.427, 5.795], [9.885, 3.856, 4.688], [6.854, 5.165, 9.362], [6.931, 10.545, 6.111], [10.333, 7.854, 7.864], [0.228, 1.041, 5.295], [9.22, 1.95, 2.23], [3.511, 0.689, 3.499], [7.832, 6.854, 1.109], [8.293, 1.335, 4.339], [3.141, 7.033, 6.749], [6.571, 7.769, 6.274], [3.583, 5.854, 4.669], [9.498, 8.263, 2.257], [2.084, 3.258, 4.957], [1.321, 7.966, 1.365]]}}, "structure_relaxed_by_dft": {"cubic_cell_side_angstrom": 10.784, "positions_angstrom": {"B": [[8.186, 5.392, 6.568], [5.75, 0.17, 7.804], [3.109, 3.493, 3.092], [5.614, 6.645, 2.676]], "N": [[8.505, 2.453, 9.084], [6.701, 1.11, 0.242], [9.476, 6.612, 1.629], [0.442, 2.73, 4.893], [0.188, 9.175, 1.924], [7.179, 0.319, 7.689], [7.345, 6.633, 10.232], [7.715, 6.568, 5.812], [0.896, 0.975, 6.901], [7.632, 9.053, 5.779], [9.213, 4.491, 6.113], [7.87, 4.898, 7.962], [8.889, 2.807, 3.73], [4.906, 0.832, 2.423], [3.105, 2.269, 3.95], [2.478, 0.176, 2.164], [5.272, 10.466, 6.563], [4.727, 9.822, 0.431], [2.708, 4.548, 4.024], [2.84, 6.632, 8.382], [7.946, 0.792, 2.698], [2.404, 5.182, 10.305]], "O": [[5.245, 8.156, 5.352], [6.782, 6.109, 2.168], [3.247, 8.673, 6.797], [9.496, 0.452, 5.003], [6.981, 9.346, 9.871], [1.164, 6.723, 2.399], [1.334, 0.262, 9.561], [1.085, 7.541, 10.591], [10.126, 7.73, 6.257], [1.333, 2.612, 0.106], [8.035, 8.502, 1.481], [3.101, 3.65, 1.738], [0.63, 9.05, 8.024], [2.285, 3.508, 6.522], [10.599, 1.123, 2.112], [0.49, 4.463, 1.413], [3.548, 1.339, 10.72], [5.272, 7.881, 2.184], [3.654, 10.24, 4.538], [8.911, 2.101, 6.765], [4.789, 6.029, 3.572], [5.077, 0.273, 8.956], [0.169, 6.469, 8.481], [4.401, 7.087, 10.602], [2.448, 2.388, 8.607], [1.005, 0.071, 4.206], [8.776, 2.759, 0.946], [10.343, 5.11, 3.775], [10.779, 3.435, 8.031], [9.313, 8.207, 3.849], [4.29, 5.917, 6.195], [8.914, 8.144, 8.564], [6.914, 1.011, 5.071], [6.895, 3.961, 10.477], [9.7, 0.07, 8.462], [2.844, 8.403, 1.509], [2.371, 6.855, 5.27], [5.216, 5.207, 9.053], [6.349, 7.714, 7.897]], "Si": [[6.492, 0.878, 1.921], [8.567, 1.144, 8.064], [1.875, 4.029, 0.688], [10.712, 5.668, 2.319], [0.824, 10.69, 2.565], [2.159, 1.606, 9.958], [3.87, 5.917, 9.576], [1.485, 6.439, 9.44], [9.105, 3.555, 7.66], [7.417, 7.975, 9.14], [7.702, 2.552, 10.516], [5.937, 10.517, 10.221], [8.808, 7.881, 5.336], [3.805, 0.301, 1.123], [1.298, 2.633, 7.495], [4.335, 8.248, 0.929], [0.497, 10.655, 8.206], [4.256, 9.417, 5.79], [9.882, 3.855, 4.691], [6.85, 5.159, 9.359], [6.925, 10.538, 6.101], [10.329, 7.846, 7.855], [0.232, 1.035, 5.294], [9.212, 1.95, 2.235], [3.496, 0.682, 3.502], [7.826, 6.853, 1.108], [8.288, 1.335, 4.343], [3.139, 7.028, 6.753], [6.559, 7.753, 6.261], [3.574, 5.852, 4.666], [9.487, 8.269, 2.249], [2.081, 3.26, 4.957], [1.321, 7.963, 1.363]]}}, "notes_on_the_results": {"known_limit": "Over the 6 cells of amorphous Si₉₁B₉ oxynitride with 36% N, 4 of the 20 B atoms have only two neighbours. The learned potential's fast quench often leaves such atoms, so boron's coordination here, and the properties that depend on it, needn't be a real glass's."}, "run_times": ["melt and quench on the learned potential PET-MAD-S 1.6 (with VASP's single points, to correct its pressure), 5 runs (96 to 101 atoms): 5,287 to 7,762 s each on 4 vCPUs (AMD EPYC).", "r²SCAN+rVV10 relaxation in VASP, 6 runs (96 to 104 atoms): 228 to 397 s each on 16 vCPUs (AMD EPYC).", "r²SCAN response to a field in VASP, 4 runs (98 to 104 atoms): 939 to 1,449 s each on 16 vCPUs (AMD EPYC, Intel Xeon).", "r²SCAN+rVV10 force constants in VASP, 4 runs (98 to 104 atoms): 418 to 695 s each on 16 vCPUs (AMD EPYC, Intel Xeon).", "r²SCAN+rVV10 elastic constants in VASP, 6 runs (96 to 104 atoms): 793 to 1,205 s each on 16 vCPUs (AMD EPYC).", "HSE06 levels in VASP, 4 runs (98 to 104 atoms): 84 to 187 s each on 16 vCPUs (AMD EPYC).", "r²SCAN optical spectrum in VASP, 4 runs (98 to 104 atoms): 364 to 649 s each on 16 vCPUs (AMD EPYC).", "melt and quench on the learned potential PET-MAD-S 1.6 (104 atoms): 8,266 s on 4 vCPUs (AMD EPYC)."]}